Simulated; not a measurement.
{"formula": "CaMnOS", "space_group": "Pnma", "property": "magnetocrystalline anisotropy and orbital moments", "method": {"name": "r²SCAN with spin–orbit coupling, in the projected form, by second variation, without the spins' canting", "program": "dft", "known_error": "On insulators with first-row d³ or high-spin d⁵ ions in our tests, it missed the measured anisotropy by up to 0.35 meV per magnetic atom. On eight of those in the DFT code, second variation missed by up to 0.13 meV, which was half of that crystal's measured value, and gave the wrong sign for one with a tiny anisotropy. r²SCAN has no unique form for spins that can tilt. On 60 random magnets with small cells, in the DFT code but with older PAW data and coarser k-meshes, the spin–orbit part in its multicollinear form, which we trust less, differed from the projected form's by a median of 21%, and had the other sign for 6."}, "notes": ["The anisotropy is for 0 K, and includes the dipolar energy. We haven't tested the orbital moments against measurements.", "The remaining notes are on the crystal's structure and ground state.", "r²SCAN can choose the wrong magnetic order, or give one to a crystal that really has none."], "caution": "The crystal's structure or ground state is in some doubt; see the notes after the results.", "values": {"anisotropy_constant_MJ_per_m3": 0.0099, "anisotropy_energy_meV_per_magnetic_atom": 0.0045, "easy_axis": "[1 0.23 0]", "hard_axis": "c", "direction_is_clear_of_the_known_error": false, "orbital_moments_μB": {"spins along [1 0.23 0]": {"Mn": 0.004}, "spins along [−0.10 1 0]": {"Mn": 0.002}}}, "structure": {"cell": {"a": 5.754, "b": 3.765, "c": 13.37}, "sites": [["Ca", "4c", 0.2503, 0.25, 0.0856], ["Mn", "4c", 0.3421, 0.25, 0.8091], ["O", "4c", 0.1879, 0.25, 0.679], ["S", "4c", 0.257, 0.25, 0.4174]], "relaxed_in": "r²SCAN", "starting_structure": "a calculated one from the Open Quantum Materials Database"}, "ground_state": {"method": "r²SCAN", "program": "dft", "energy_above_hull_meV_per_atom": 0, "magnetic_order": "antiferromagnetic"}, "notes_on_the_results": {"notes": ["In the calculated order, spins are opposed in all of the Mn–Mn pairs at 3.28 Å and in all at 3.77 Å. The real crystal's pattern can be another.", "Spin–orbit coupling is added to the collinear state by second variation. In r²SCAN the spin moments within atomic spheres are Mn ±3.73 μB. Without spin–orbit coupling, and on a rough k-mesh, the gap is about 2.7 eV.", "The easiest direction comes out as [1 0.23 0]. Spins along [−0.10 1 0] cost 0.0045 meV per magnetic atom more, and along c, the hardest, 0.0087. The barrier between the first two is K = 0.0099 MJ/m³. K is less than semilocal functionals usually miss by in an insulator, so which direction is easier isn't settled. The order has less symmetry than the crystal, and these directions are for one of its domains.", "In meV per magnetic atom, the energy along [−0.10 1 0] less that along [1 0.23 0] is made of +0.0094 from spin–orbit coupling in second variation and −0.0049 from the dipolar fields between the atoms (without a sample's shape). Half the change in each element's spin–orbit energy is Ca −0.0003, Mn +0.0034, O −0.0124, S +0.0198. That splits what two elements cause together equally between them, and would add up to the first part if second order were exact.", "Orbital moments are means over a site's atoms, projected on orthogonalised (Löwdin) atomic orbitals, in second variation, and positive where parallel to the atom's spin.", "The dipolar part is summed over the spin density of the run without spin–orbit coupling. It leaves out each atom's field on itself, taking an atom to be all the points that lie nearest to it. With touching spheres as the atoms, it would be −0.0214 meV per magnetic atom, in place of −0.0049.", "In its projected form, r²SCAN sees the spin density only along the direction that is being tested, so a tilt of the spins away from that direction has no exchange field. Symmetry lets the spins cant when they lie along some of these directions. The projected form leaves out the energy of that canting, which can exceed the whole anisotropy, and reverse its sign. Second variation in the multicollinear form, which includes canting but can also give an ion a false anisotropy, above all one of spin ½, would make the whole energy along [−0.10 1 0] less that along [1 0.23 0] +0.0076 meV per magnetic atom, in place of +0.0045.", "The finest k-mesh has 128 points, with a smearing of 0.05 eV. The directions are compared by their free energies at that smearing. The PAW data and the cutoff, of 594 eV, are the defaults of the DFT code.", "The remaining notes are on the crystal's structure and ground state.", "Without a U, the gap in r²SCAN of a compound with moments on an open d shell can be several times too narrow."]}, "run_times": {"this_property": ["r²SCAN single point (32 atoms, 16 k-points, spin-polarised): 16 s on 8 vCPUs (Intel Xeon).", "NumPy and SciPy, dipolar sum over the spin density: 13 s on 8 vCPUs (Intel Xeon).", "r²SCAN single point with force-theorem magnetic anisotropy, continued from the converged state, 3 runs (32 atoms, 16 k-points, spin-polarised): from 67 s to 3.8 min (128-point k-mesh for the non-self-consistent bands) on 8 vCPUs (Intel Xeon), summing to 8.3 min.", "Together these used 70 vCPU-minutes."]}}